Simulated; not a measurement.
{"formula": "La5MgS8", "space_group": "I-4", "property": "optical response and colour of a metal", "method": {"name": "r²SCAN", "program": "dft", "known_error": "In our tests on 21 metals, its reflectance near 633 nm missed the measured one by 4 percentage points in the median, but by 19 to 28 in copper, TiN and AuAl₂, and in an earlier test by 38 in VN."}, "notes": ["The spectrum is that of independent particles, without local fields or spin–orbit coupling. The free electrons' damping isn't calculated, but taken as 0.1 eV. The transitions between bands are smeared by 0.1 eV, and their lifetimes, which would smooth peaks and dips, are left out.", "A reflectance is a flat surface's at normal incidence, and the colour is that of its mirror reflection in daylight. They and ε are means over polarisations. The film is free-standing and has that mean ε, and the sunlight is AM1.5G. The sphere is far smaller than the wavelength, and a value for a range is a mean over photon energy.", "r²SCAN misplaces the f levels of La, so the transitions from or to them are unreliable.", "The lowest plasmon is taken as the first energy at which ε₁ rises through zero with an ε₂ under 2, or under 5 if that zero is sharp. The strongest peak of energy loss can lie far higher. Over 8 eV ε₁ often grazes zero, so the plasmon can be many eV wide, and another zero could have counted. Its energy hasn't been tested against measurement."], "values": {"unscreened_plasma_energy_of_free_electrons_eV": 1.38, "least_unscreened_plasma_energy_over_polarisations_eV": 1.11, "polarisation_of_plasmon_and_onset": "across c", "lowest_plasmon_eV": 15.59, "interband_onset_eV": null, "reflectance_percent": {"450 nm": 25, "550 nm": 21, "633 nm": 20, "650 nm": 20}, "permittivity_at_633_nm": {"ε1": 6.6, "ε2": 1.2}, "interband_ε2": {"0.5 eV": 11, "0.75 eV": 5.1, "1 eV": 2.0, "1.25 eV": 1.6, "1.5 eV": 1.2, "2 eV": 1.1, "3 eV": 1.7, "5 eV": 9.3}, "colour_CIELAB": {"L*": 53, "a*": 1, "b*": -7, "C*": 7}, "sunlight_absorbed_by_an_opaque_piece_percent": 78, "daylight_through_a_10_nm_film_percent": 82, "width_of_hyperbolic_range_eV": 0.0, "absorption_of_a_small_sphere_in_water_um2_per_um3": {"400 to 700 nm": 2.0, "700 to 1350 nm": 3.4}, "mean_interband_ε2_from_800_to_2500_nm": 3.6}, "structure": {"cell": {"a": 8.642, "c": 8.854}, "sites": [["La", "2a", 0, 0, 0], ["La", "8g", 0.134, 0.2555, 0.6148], ["Mg", "2c", 0, 0.5, 0.25], ["S", "8g", 0.0585, 0.1978, 0.2936], ["S", "8g", 0.0801, 0.3201, 0.9332]], "relaxed_in": "r²SCAN", "starting_structure": "a calculated one from the Alexandria database"}, "ground_state": {"method": "r²SCAN", "program": "dft", "energy_above_hull_meV_per_atom": 69, "magnetic_order": "none"}, "notes_on_the_results": {"notes": ["The free electrons' plasma energy is 1.38 eV (1.5 across c and 1.1 along c). The plasmon is given for light polarised across c, where the crystal conducts best. That polarisation's ε₁ first rises through zero at 0.49 eV, but with an ε₂ of 14 that is too damped to count as a plasmon. The lowest zero that is sharp, or has little loss, is the plasmon at 15.59 eV.", "Up to 8 eV, the mean ε₂ of the transitions between bands has a local peak of 9.9 at 4.6 eV. For light polarised across c, the ε₂ of the transitions between bands is already over 1 at 0.3 eV, the lowest energy that is looked at, so no onset is given. But it falls under 1 higher up. Counting only energies below 5 eV, it stays there longest from 2.18 eV, and that stretch ends at 2.79 eV. A clear window, in which it stays under 1 just above the plasmon, is looked for only where the plasmon lies under 5 eV.", "Between 0.5 and 5 eV, a small sphere of it in water absorbs with its most prominent peak at 0.84 eV, where its cross-section for each volume is 10 μm² per μm³ and ε is −0.58 + 4.6i for the polarisation that absorbs most. By 5 eV that cross-section has risen further, to 30. The sphere's plasmon needs ε₁ near −3.5 and a small ε₂.", "From 0.61 eV to 0.87 eV, ε₁ is negative for one polarisation and positive for another, and that is the widest of several such stretches. But to count as hyperbolic it has to be larger in size than ε₂ in both, and no such range is 0.05 eV wide. Within that stretch it comes nearest at 0.76 eV, where ε is −2.0 + 7.1i across c and 4.2 + 1.6i along c.", "The remaining notes are on the crystal's structure and ground state.", "The ground state's Fermi level lies about 0.5 eV above a gap of about 2.2 eV, with 1 electron between them for every 14 atoms."]}, "run_times": {"this_property": ["r²SCAN single point with independent-particle optics (14 atoms, 192 k-points, 48-point k-mesh for the optics, 211 bands, k·p interpolation between the k-points): 3.0 min on 4 vCPUs (AMD EPYC)."]}}